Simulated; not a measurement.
{"material": "amorphous Hf₇₆Sc₁₄Ta₁₀ oxide", "family": "amorphous high-κ oxides", "design": {"base": "Hf", "second": "Sc", "second_percent": 14, "third": "Ta", "third_percent": 10, "fourth": null, "fourth_percent": 0, "nitrogen": 0}, "nominal_atomic_percent": {"Hf": 25.5, "O": 66.44, "Sc": 4.7, "Ta": 3.36}, "method": "One cell of this glass, which learned potentials quenched from the melt and DFT then relaxed. One cell's values scatter about the glass's. Springs kept the hot anions from pairing. So fast a quench leaves more disorder than a real glass has, and the composition may really crystallise or unmix. VASP then calculated the cells in r²SCAN+rVV10 at one k-point, without spin. A cell counts as relaxed if no force is over 0.15 eV/Å. A learned potential proposes how the ions follow a strain or a field, and directions in which it slides are pinned. That can leave one cell's modulus a fifth too high. The moduli are Voigt's averages, an upper bound. Neighbours are counted within 1.32 times the cation's usual distance to its three nearest anions, and their means are over the cations. The mean bond length averages each kind of bond's median. The formation energy is from the elements' crystals and molecules, whose runs had their own cutoff and k-meshes, with no correction. The electrons' responses are plain r²SCAN's. The spectrum is of independent electrons on a finer mesh, with the empty bands raised by HSE06's shift. Tauc's line is fitted where α is 30,000 to 200,000 per cm, and no gap is given where it ends well below the cells' lowest transitions. The index is at 633 nm, from ε∞ in a finite field, with that spectrum's dispersion.", "check_against_measurements": {"summary": "Against measurements on dense films and bulk glasses of oxides and oxynitrides, this method's mean error, and its root-mean-square error in a change, were: density 1% low and 5% (45 cases); Young's modulus 18% low and 21% (29 cases); index 1% high and 3% (34 cases); dielectric constant κ 3% low and 37% (76 cases); Tauc gap 13% low and 23% (31 cases, and 1 with no value). Over amorphous materials of all sorts, they were 1% high and 2% for 50 bond lengths, and 1% high and 13% for 53 coordination numbers. No formation energy or thermal conductivity was compared.", "properties": {"density": {"bar": "met", "least_change_taken_as_resolved": "12%"}, "Young's modulus": {"bar": "missed, with an error in a change of 21% (23% among films), against a bar of 11% and 64% for predicting no change", "least_change_taken_as_resolved": "26%"}, "refractive index": {"bar": "missed, with an error in a change of 4.1% among films, against a bar of 3.5% and 19% for predicting no change", "least_change_taken_as_resolved": "7%"}, "dielectric constant κ": {"bar": "missed, with an error in a change of 37% (45% among films), against a bar of 15% and 90% for predicting no change", "least_change_taken_as_resolved": "57%"}, "Tauc gap": {"bar": "missed, with an error in a change of 23%, against a bar of 9% and 39% for predicting no change", "least_change_taken_as_resolved": "26%"}, "mean bond length": {"bar": "missed, with an error in a change of 2.7% among films, against a bar of 2% and 22% for predicting no change", "least_change_taken_as_resolved": "4%"}, "mean coordination number": {"bar": "missed, with an error in a change of 13% (15% among films), against a bar of 10% and 69% for predicting no change", "least_change_taken_as_resolved": "17%"}}}, "atoms_in_the_cell": {"Hf": 25, "O": 65, "Sc": 5, "Ta": 3}, "density_g_per_cm3": 8.211, "youngs_modulus_gpa": 150.776, "mean_coordination": 6.182, "mean_bond_length_angstrom": 2.094, "formation_energy_ev_per_atom": -3.657, "static_dielectric_constant": 15.968, "refractive_index": 2.053, "tauc_gap_ev": 5.278, "bulk_modulus_gpa": 120.317, "shear_modulus_gpa": 58.389, "electronic_dielectric_constant": 4.088, "hse06_gap_between_levels_at_gamma_ev": 5.166, "failures": [], "structure_from_the_learned_potential": {"cubic_cell_side_angstrom": 10.873, "positions_angstrom": {"Hf": [[4.475, 9.489, 8.636], [8.049, 7.919, 7.965], [6.838, 10.815, 6.491], [8.419, 2.952, 8.468], [1.0, 4.042, 6.361], [1.048, 1.101, 5.068], [8.165, 5.534, 10.731], [6.801, 1.624, 2.959], [4.168, 10.582, 4.021], [1.153, 9.809, 2.592], [3.798, 1.797, 6.993], [6.089, 7.504, 5.145], [10.185, 3.971, 3.094], [2.622, 2.203, 1.882], [1.654, 0.132, 9.802], [4.403, 4.672, 4.37], [3.269, 6.543, 10.208], [2.677, 3.275, 9.715], [1.009, 8.457, 7.822], [5.729, 3.227, 10.433], [1.596, 6.664, 4.641], [8.986, 9.595, 3.864], [0.042, 5.346, 9.316], [4.828, 0.026, 0.862], [8.959, 5.277, 6.298]], "O": [[10.865, 2.877, 4.786], [10.214, 8.782, 2.361], [2.163, 2.485, 6.048], [1.644, 4.325, 8.271], [7.858, 9.987, 8.425], [0.012, 5.739, 5.756], [0.892, 3.293, 2.106], [5.914, 9.882, 10.174], [8.16, 0.214, 3.028], [0.922, 9.944, 0.601], [5.929, 9.476, 1.881], [1.576, 4.805, 10.725], [3.273, 6.194, 3.414], [3.38, 3.825, 2.653], [8.32, 2.948, 2.905], [9.372, 6.269, 8.144], [6.929, 4.504, 9.234], [10.081, 3.86, 7.449], [8.233, 1.338, 7.067], [9.383, 1.153, 9.245], [5.089, 0.31, 7.545], [6.568, 1.285, 0.925], [6.165, 8.833, 6.898], [0.248, 0.491, 6.794], [7.616, 8.22, 4.152], [2.419, 7.053, 1.051], [4.614, 1.199, 2.645], [8.335, 9.391, 0.308], [9.035, 4.967, 1.702], [8.591, 5.102, 4.271], [1.648, 7.974, 6.102], [6.687, 4.332, 0.952], [4.757, 3.221, 5.914], [7.541, 3.903, 6.814], [3.503, 10.359, 10.307], [5.922, 6.039, 3.568], [5.986, 0.477, 4.729], [8.647, 10.147, 5.841], [0.501, 5.672, 3.173], [9.863, 8.709, 7.406], [1.96, 0.837, 3.187], [7.404, 6.797, 1.487], [2.431, 1.596, 8.531], [0.021, 9.957, 9.128], [0.016, 10.441, 4.197], [4.132, 4.735, 10.352], [4.185, 7.578, 8.769], [4.505, 3.137, 8.507], [4.088, 2.146, 0.266], [5.101, 5.841, 5.975], [7.289, 7.298, 9.755], [6.862, 1.938, 9.372], [3.066, 0.288, 5.531], [6.021, 3.555, 3.514], [4.871, 7.448, 0.505], [7.554, 6.716, 6.455], [4.652, 8.662, 4.286], [9.434, 4.083, 9.975], [3.388, 9.913, 2.108], [1.643, 1.862, 0.057], [9.97, 6.685, 10.647], [2.483, 9.767, 8.194], [2.518, 5.019, 5.438], [1.977, 8.316, 3.462], [1.413, 6.993, 9.099]], "Sc": [[3.81, 7.853, 2.367], [7.708, 0.262, 10.206], [10.182, 8.621, 0.375], [5.688, 4.459, 7.302], [1.957, 5.219, 1.912]], "Ta": [[7.314, 4.87, 2.793], [6.644, 8.257, 0.598], [9.599, 10.775, 7.682]]}}, "structure_relaxed_by_dft": {"cubic_cell_side_angstrom": 10.823, "positions_angstrom": {"Hf": [[4.426, 9.468, 8.601], [7.991, 7.877, 7.924], [6.8, 10.786, 6.465], [8.399, 2.935, 8.427], [0.997, 4.033, 6.32], [1.048, 1.083, 5.073], [8.143, 5.504, 10.673], [6.755, 1.62, 2.947], [4.116, 10.548, 4.003], [1.142, 9.77, 2.575], [3.785, 1.8, 6.964], [6.035, 7.472, 5.128], [10.123, 3.943, 3.091], [2.608, 2.182, 1.879], [1.589, 0.146, 9.726], [4.378, 4.652, 4.335], [3.249, 6.515, 10.153], [2.675, 3.257, 9.672], [0.986, 8.401, 7.766], [5.713, 3.198, 10.379], [1.607, 6.642, 4.63], [8.951, 9.531, 3.832], [0.052, 5.304, 9.27], [4.794, 0.035, 0.843], [8.91, 5.257, 6.274]], "O": [[10.795, 2.853, 4.8], [10.171, 8.748, 2.32], [2.163, 2.482, 6.012], [1.655, 4.313, 8.222], [7.819, 9.938, 8.387], [0.022, 5.769, 5.771], [0.886, 3.276, 2.112], [5.878, 9.83, 10.126], [8.105, 0.193, 2.995], [0.933, 9.945, 0.59], [5.884, 9.424, 1.884], [1.59, 4.788, 10.675], [3.247, 6.174, 3.371], [3.366, 3.805, 2.639], [8.287, 2.928, 2.906], [9.301, 6.234, 8.136], [6.921, 4.472, 9.187], [10.047, 3.858, 7.431], [8.232, 1.334, 7.021], [9.378, 1.147, 9.201], [5.07, 0.315, 7.53], [6.536, 1.293, 0.906], [6.151, 8.806, 6.851], [0.325, 0.391, 6.808], [7.603, 8.143, 4.158], [2.374, 7.051, 1.036], [4.59, 1.206, 2.626], [8.298, 9.335, 0.302], [9.009, 4.942, 1.688], [8.563, 5.089, 4.255], [1.767, 7.925, 6.103], [6.671, 4.29, 0.946], [4.746, 3.216, 5.882], [7.51, 3.866, 6.773], [3.469, 10.372, 10.238], [5.873, 6.027, 3.547], [5.933, 0.49, 4.714], [8.601, 10.105, 5.804], [0.485, 5.651, 3.182], [9.808, 8.636, 7.302], [1.984, 0.821, 3.222], [7.351, 6.745, 1.49], [2.407, 1.604, 8.476], [10.767, 9.83, 9.127], [0.004, 10.392, 4.186], [4.136, 4.72, 10.292], [4.167, 7.549, 8.711], [4.507, 3.116, 8.47], [4.069, 2.142, 0.263], [5.034, 5.833, 5.949], [7.242, 7.256, 9.711], [6.844, 1.905, 9.302], [3.047, 0.268, 5.556], [5.992, 3.546, 3.501], [4.829, 7.413, 0.494], [7.464, 6.64, 6.454], [4.624, 8.637, 4.253], [9.409, 4.043, 9.946], [3.357, 9.885, 2.071], [1.631, 1.863, 0.054], [9.929, 6.65, 10.597], [2.426, 9.722, 8.184], [2.514, 4.98, 5.388], [1.982, 8.303, 3.471], [1.398, 6.961, 9.057]], "Sc": [[3.801, 7.833, 2.342], [7.698, 0.265, 10.169], [10.171, 8.597, 0.313], [5.665, 4.465, 7.27], [1.934, 5.209, 1.909]], "Ta": [[7.278, 4.867, 2.773], [6.615, 8.221, 0.589], [9.553, 10.698, 7.626]]}}, "run_times": ["melt and quench on the learned potential PET-MAD-S 1.6 (with VASP's single points, to correct its pressure), 6 runs (98 to 101 atoms): 8,117 to 9,572 s each on 4 vCPUs (AMD EPYC).", "r²SCAN+rVV10 relaxation in VASP, 6 runs (98 to 101 atoms): 520 to 2,712 s each on 16 vCPUs (AMD EPYC, Intel Xeon).", "r²SCAN response to a field in VASP, 4 runs (98 to 101 atoms): 1,311 to 2,227 s each on 16 vCPUs (AMD EPYC, Intel Xeon).", "r²SCAN+rVV10 force constants in VASP, 4 runs (98 to 101 atoms): 949 to 1,252 s each on 16 vCPUs (AMD EPYC, Intel Xeon).", "r²SCAN+rVV10 elastic constants in VASP, 6 runs (98 to 101 atoms): 1,025 to 3,002 s each on 16 vCPUs (AMD EPYC, Intel Xeon).", "HSE06 levels in VASP, 4 runs (98 to 101 atoms): 220 to 345 s each on 16 vCPUs (AMD EPYC, Intel Xeon).", "r²SCAN optical spectrum in VASP, 4 runs (98 to 101 atoms): 717 to 2,158 s each on 16 vCPUs (AMD EPYC)."]}